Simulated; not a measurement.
{"formula": "Rb2KAlAs2", "space_group": "Ibam", "property": "orbital make-up of the electronic states", "method": {"name": "r²SCAN+rVV10, with Löwdin's projections of the states", "program": "our DFT code", "known_error": "In our tests on 61 crystals, our DFT code and VASP agreed within 0.05 eV on a centre and 1 point on a share nine times in ten, but another choice of orbitals often changes a share by 10 to 60% of itself, and typically moves a centre by 0.1 eV, or by 0.3 for an early metal's d and 0.7 for a metal's p."}, "notes": ["Our DFT code projects the states on free atoms' orbitals, made orthogonal by Löwdin's method, and our own script averages over energy, so counts and shares are approximate.", "A shell's centre is the mean energy of the middle 80% of its filled states, over all its element's atoms, and its marks are the means around their 10% and 90% points. Its count includes its share of the bonds, so a formally empty shell has one too.", "Energies are from the valence-band top, and states are counted down to −17 eV. A shell may have gaps between its marks, so its centre is a mean and needn't be a level. Weight in a distant band can pull a mark far out, and the centre too.", "The shares of the highest filled and the lowest empty state are means over any states that are degenerate with them. Those within 0.3 eV can differ, since a flatter band nearby can outweigh that state.", "These states are calculated without spin–orbit coupling, which would split Rb 4p."], "caution": "Some of these results are doubtful; see the notes after them.", "values": {"filled_shells": {"Rb 4p": {"electrons_per_atom": 6.0, "centre_eV": -12.21, "lower_mark_eV": -12.4, "upper_mark_eV": -12.0}, "K 3p": {"electrons_per_atom": 6.0, "centre_eV": -14.78, "lower_mark_eV": -15.1, "upper_mark_eV": -14.6}, "Al 3p": {"electrons_per_atom": 1.9, "centre_eV": null, "lower_mark_eV": null, "upper_mark_eV": -1.2}, "As 4s": {"electrons_per_atom": 1.6, "centre_eV": -9.64, "lower_mark_eV": -10.6, "upper_mark_eV": -6.4}, "As 4p": {"electrons_per_atom": 4.4, "centre_eV": -1.4, "lower_mark_eV": -3.7, "upper_mark_eV": -0.4}}, "shares_within_0.3_eV_of_the_valence_band_top_percent": {"As 4p": 93, "the rest": 7}, "shares_within_0.3_eV_of_the_conduction_band_bottom_percent": {"As 4s": 24, "As 4p": 8, "the rest": 67}, "shares_of_the_highest_filled_state_percent": {"As 4p": 94, "the rest": 6}, "shares_of_the_lowest_empty_state_percent": {"As 4s": 28, "the rest": 72}}, "structure": {"cell": {"a": 7.636, "b": 15.04, "c": 6.67}, "sites": [["Rb", "8j", 0.231, 0.3225, 0], ["K", "4a", 0, 0, 0.25], ["Al", "4b", 0.5, 0, 0.25], ["As", "8j", 0.1795, 0.5892, 0]], "relaxed_in": "r²SCAN+rVV10", "starting_structure": "a calculated one from the Open Quantum Materials Database"}, "ground_state": {"method": "r²SCAN+rVV10", "program": "our DFT code", "energy_above_hull_meV_per_atom": 0, "magnetic_order": "none"}, "notes_on_the_results": {"notes": ["Part of Al 3p lies far down, among the s bands, which pull its lower mark down to −10.3 eV, and can pull its centre too, which comes out at −4.34 eV, so neither is given as a value.", "The highest energy at which Rb 4p holds most of the states is −12.03 eV, and the next band begins 1.30 eV above that. The highest energy at which K 3p holds most of the states is −14.43 eV, and the next band begins 1.95 eV above that.", "The rest of the states lies in shells that aren't named, such as most elements' outer s, or in no orbital, as between the atoms. At the conduction-band bottom it is so large that the named shells are a poor description. Most metals' empty p shells aren't projected on, so their neighbours' counts and shares take in part of that weight.", "The remaining notes are on the crystal's structure and ground state.", "At its size, the gap in r²SCAN+rVV10 is typically 20 to 40% too narrow, by our tests, and can be under half the real one."]}, "run_times": {"this_property": ["Our DFT code, r²SCAN+rVV10 single point with density of states (12 atoms, 5×5×5 k-mesh, 9×9×9 k-mesh for the density of states): 19 s on 16 vCPUs (AMD EPYC)."]}}